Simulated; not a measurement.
{"formula": "K2Ag3F8", "space_group": "P4/mmm", "property": "Bader charges", "method": {"name": "r²SCAN, with Bader's analysis of the density", "program": "our DFT code", "known_error": "In our tests on over 100 crystals, our DFT code's and VASP's mean charges of an element differed by 0.01 e in the median, and by about 0.3 e at most, in perchlorates, where our DFT code's match a calculation with all the electrons."}, "notes": ["Sites are numbered by element in the order of the structure's list, and are given only where an element's atoms differ by 0.05 e or more.", "A Bader charge is not an oxidation state: in a salt it's usually smaller, and in an alloy it also counts how the atoms share the space.", "Our own script averages the atoms' charges, and gives any maximum of the density on a bond between two like atoms of a non-metal or metalloid to those atoms.", "Electrons between the atoms, as in an electride, count as an atom's unless the density has a maximum there.", "The remaining notes are on the crystal's structure and ground state.", "Without a U, r²SCAN can turn an insulating oxide or halide with moments into a metal.", "r²SCAN can give a metal moments that are too large, or that the real one lacks, and can choose the wrong order."], "caution": "The crystal's structure or ground state is in some doubt; see the notes after the results.", "structure": {"cell": {"a": 4.23, "c": 11.621}, "sites": [["K", "2g", 0, 0, 0.1988], ["Ag", "1c", 0.5, 0.5, 0], ["Ag", "2h", 0.5, 0.5, 0.3778], ["F", "2f", 0, 0.5, 0], ["F", "2h", 0.5, 0.5, 0.1792], ["F", "4i", 0, 0.5, 0.3627]], "relaxed_in": "r²SCAN", "starting_structure": "a calculated one from the Alexandria database"}, "values": {"mean_charges_e": {"K": 0.91, "Ag": 1.21, "F": -0.68}, "charges_of_unlike_sites_e": {"Ag1": 1.36, "Ag2": 1.13}, "mean_basin_volumes_Å3": {"K": 19.7, "Ag": 15.0, "F": 15.0}}, "ground_state": {"method": "r²SCAN", "program": "our DFT code", "energy_above_hull_meV_per_atom": 25, "magnetic_order": "antiferromagnetic", "kind_of_order_is_decided_in_this_method": false}, "notes_on_the_results": {"notes": ["The remaining notes are on the crystal's structure and ground state.", "The magnetic order is undecided, since the lowest states are too close to rank with confidence."]}, "run_times": {"this_property": ["Our DFT code, r²SCAN single point with Bader charges (26 atoms, 243 k-points, spin-polarised): 29 s on 16 vCPUs (AMD EPYC)."]}}